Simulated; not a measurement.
{"formula": "Ca3Ru4Sn4", "space_group": "I-43m", "property": "Mössbauer parameters", "of": {"nucleus": "99Ru"}, "method": {"name": "r²SCAN", "program": "dft", "known_error": "In our tests its isomer shifts missed 11 measured ones by 0.06 mm/s on average, of a range of 1.9."}, "notes": ["The parameters are for atoms at rest. Velocities are for the γ ray of 89.4 keV. The coupling is eQVzz, for the excited level's tabulated quadrupole moment Q of +231 mb (Stone, IAEA, INDC(NDS)-0833, 2021).", "The isomer shift is against Ru metal, from the density at the nucleus by a straight line that is fitted to the measured shifts of 11 sites. Four of those are complex ions, which we calculated in salts of our own choice. We haven't compared this nucleus's calculated couplings with measured ones.", "Spin–orbit coupling is left out, which can move the gradients at and beside Sn. In our tests it moved some heavy elements' by next to nothing, and Bi's in Bi₂Se₃ by over half."], "structure": {"cell": {"a": 7.99}, "sites": [["Ca", "6b", 0, 0.5, 0.5], ["Ru", "8c", 0.1197, 0.1197, 0.1197], ["Sn", "8c", 0.3039, 0.3039, 0.3039]], "relaxed_in": "r²SCAN", "starting_structure": "a calculated one from the Alexandria database"}, "values": {"sites": {"Ru": {"isomer_shift_mm_per_s": -0.4, "quadrupole_coupling_mm_per_s": -0.3, "Vzz_1e21_V_per_m2": -3.82, "asymmetry": 0, "Vzz_axis": "along ⟨111⟩ (towards a neighbouring Sn)"}}}, "ground_state": {"method": "r²SCAN", "program": "dft", "energy_above_hull_meV_per_atom": 73, "magnetic_order": "none"}, "notes_on_the_results": {"notes": ["By Löwdin's projections, Ru's d orbitals hold 7.54 electrons, and dxy + dx²−y² − (dxz + dyz)/2 − dz² is +0.18, with z along the axis of Vzz. These counts move charge from anions to cations, so they compare only between sites with like neighbours, and to about 0.03 electron. A positive imbalance makes Vzz more positive, but uneven p orbitals, which aren't counted, often outweigh it."]}, "run_times": {"this_property": ["r²SCAN single point with electric field gradients, 2 runs (11 atoms): 23 s (7×7×7 k-mesh) and 35 s (9×9×9 k-mesh) on 4 vCPUs (Intel Xeon).", "r²SCAN single point (11 atoms, 7×7×7 k-mesh): 19 s on 4 vCPUs (AMD EPYC).", "Together these used 5.1 vCPU-minutes."]}}